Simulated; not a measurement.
{"pair": "Ca–Pt", "atomic_numbers": [20, 78], "series": ["Short-range repulsion between Ca and another atom", "Short-range repulsion between Pt and another atom"], "about": "The energy of two neutral atoms as they're pushed together, over that of the separate atoms in the same method. It sets how an ion scatters and slows in plasma etching, sputtering and implantation. Each value is that of the lowest electronic state found with the nuclei at rest. A real collision can be too fast to stay in that state, and can eject electrons, and in a solid the neighbours change the last few eV.", "method": "All-electron calculations in PySCF, spin-unrestricted, with scalar relativity (spin-free X2C), Gaussian nuclei, density fitting and no spin–orbit coupling. The basis is Dyall's uncontracted all-electron triple-zeta one, to which we added even-tempered diffuse functions, and d and f functions in its gaps. It has no counterpoise correction. Of the functionals, r²SCAN is the main one, and only ωB97M-V has a term for dispersion.", "search": "At each distance r²SCAN searched the spins and the numbers of filled σ, π, δ and φ orbitals, in the like double-zeta basis, with real orbitals and the symmetry C2v. It moved one electron at a time, tried the neighbouring distances' configurations and orbitals, and tried opposite spins on the two atoms. The other methods ranked up to twelve of its configurations within 2 eV of its lowest, in that basis. Its own lowest few and each of theirs were then run in the triple-zeta basis, where each method gives its lowest. They all start from r²SCAN's orbitals, so they can miss a state that it puts higher or lacks, as where Hartree–Fock would part the two spins further, or slide into another of the same symmetry. No solution's stability was tested, so one may be a saddle point, and too high. For each free atom, up to eight within 2 eV were run in every method. A d-block atom was also run from every high-spin filling of its s and d orbitals, and of their hybrids. Under about 100 eV, Hartree–Fock then made a like search of its own for the pair, and gives the lower of its two results. MP2 and CCSD(T) weren't run on that search's states.", "correlated_methods": "CCSD(T) is unrestricted MP2 in the triple-zeta basis, plus the difference between CCSD(T) and MP2 in the double-zeta one, without its highest empty orbitals. For the pair it's the lowest over the configurations that are lowest in r²SCAN, ωB97M-V or MP2. A run with an amplitude over 0.6 has broken down, and isn't counted, for the pair or for an atom. CCSD(T) also needs the same Hartree–Fock determinant in both bases. So under 100 eV it isn't given where a jump in the difference between their MP2 correlation energies suggests otherwise, as at about 0.2% of points. MP2 and CCSD(T) correlate the outer 18 of the 98 electrons, and are given only at distances where a gap still lies between those and the rest. In MP2 tests of four heavy pairs that freeze shallow shells, that raised the repulsion by up to 4% at 20 to 110 eV, and by up to 16% at a few eV.", "formulas": "ZBL, Kr–C and Molière aren't calculations of this pair. They're the general screened Coulomb formulas that simulators of sputtering and implantation use, with the last two on Firsov's screening length, as in SDTrimSP's manual (Mutzke et al., report IPP 2019-02).", "numerical_checks": "A sample of 89 pairs was searched again, about twice as widely. Atoms with open d shells are the hardest to search, and there is one such atom in 39 of those pairs, and two in 14. Of the sample's 1845 distances, the second search was over 0.05 eV lower at 5 (at worst by 0.08 eV, for Mg–La at 2.2 Å, or 4% of its energy of 2.11 eV), and the first at 4 (at worst by 0.12 eV, for Br–Zr at 2 Å, or 7.1% of its energy of -1.67 eV). At 24 test geometries of 12 pairs, a much finer grid, exact integrals on the same density, and dropping fewer nearly dependent functions each moved r²SCAN's repulsion by at most 0.004 eV, and at most 0.7%.", "lab_check": "This sort of pair hasn't been checked against measurements, which we have only for pairs of noble gases. Pairs of noble gases missed our check against 26 curves of 14 pairs, which were fitted to the scattering of fast beams between 1954 and 1974, and mostly come from one review (Leonas, Sov. Phys. Usp. 15, 266 (1973)). At the middles of those curves, from 0.4 to 78 eV, r²SCAN's closest approach is off by a mean 5.4% (the mark was 5%, the signed mean is +3.7% and the worst 13%), CCSD(T)'s by 5.4% and the ZBL formula's by 9.7%. In its changes between pairs, of a mean 0.61 Å, r²SCAN is off by 21% (the mark was a third), with the right sign in 219 of the 222 over 0.1 Å.", "doubts": ["All the methods lack spin–orbit coupling, which is strong in Pt. In rough tests of six pairs with W, Pt, Pb or Bi (smeared r²SCAN without spin, in the double-zeta basis), it raised the repulsion by 8 to 48% at 2 to 5 eV, and moved it by up to 5% near 35 eV, and by at most 0.6% over 200 eV. So the last few eV are probably too low, and the free atom's spin needn't be the real one's."], "free_atoms_in_r²SCAN": {"Ca": {"spin": 0, "highest_filled_level_eV": -3.83}, "Pt": {"spin": 2, "highest_filled_level_eV": -5.54}}, "energies_eV": [{"distance_Å": 0.3, "r²SCAN": 8884.0, "LDA": 8865.3, "PBE0": 8880.1, "ωB97M-V": 8884.4, "Hartree–Fock": 8891.0, "ZBL": 9582.8, "Kr–C": 8882.9, "Molière": 9463.5}, {"distance_Å": 0.35, "r²SCAN": 5961.2, "LDA": 5944.7, "PBE0": 5958.2, "ωB97M-V": 5962.1, "Hartree–Fock": 5969.7, "ZBL": 6422.4, "Kr–C": 5929.4, "Molière": 6612.5}, {"distance_Å": 0.4, "r²SCAN": 4105.0, "LDA": 4091.2, "PBE0": 4103.0, "ωB97M-V": 4106.1, "Hartree–Fock": 4113.2, "ZBL": 4454.8, "Kr–C": 4087.5, "Molière": 4763.9}, {"distance_Å": 0.45, "r²SCAN": 2892.2, "LDA": 2880.8, "PBE0": 2891.1, "ωB97M-V": 2893.6, "Hartree–Fock": 2900.4, "ZBL": 3176.2, "Kr–C": 2891.9, "Molière": 3507.5}, {"distance_Å": 0.5, "r²SCAN": 2090.7, "LDA": 2081.2, "PBE0": 2090.1, "ωB97M-V": 2092.4, "Hartree–Fock": 2097.4, "ZBL": 2315.9, "Kr–C": 2090.7, "Molière": 2624.0}, {"distance_Å": 0.6, "r²SCAN": 1164.9, "LDA": 1157.5, "PBE0": 1164.8, "ωB97M-V": 1166.8, "Hartree–Fock": 1171.9, "ZBL": 1297.3, "Kr–C": 1150.7, "Molière": 1519.2}, {"distance_Å": 0.7, "r²SCAN": 673.4, "LDA": 666.9, "PBE0": 673.3, "ωB97M-V": 674.5, "Hartree–Fock": 680.5, "ZBL": 765.9, "Kr–C": 667.8, "Molière": 907.5}, {"distance_Å": 0.8, "r²SCAN": 393.0, "LDA": 388.0, "PBE0": 393.1, "ωB97M-V": 394.2, "Hartree–Fock": 399.2, "ZBL": 470.1, "Kr–C": 402.8, "Molière": 553.9}, {"distance_Å": 0.9, "r²SCAN": 234.8, "LDA": 231.0, "PBE0": 235.1, "ωB97M-V": 236.0, "Hartree–Fock": 240.6, "ZBL": 297.5, "Kr–C": 250.0, "Molière": 343.6}, {"distance_Å": 1.0, "r²SCAN": 143.6, "LDA": 140.5, "PBE0": 144.1, "ωB97M-V": 144.9, "Hartree–Fock": 149.3, "MP2": 144.7, "CCSD(T)": 146.2, "ZBL": 193.1, "Kr–C": 158.5, "Molière": 215.9}, {"distance_Å": 1.1, "r²SCAN": 88.81, "LDA": 86.11, "PBE0": 89.35, "ωB97M-V": 90.18, "Hartree–Fock": 94.56, "MP2": 89.77, "CCSD(T)": 91.27, "ZBL": 128.1, "Kr–C": 102.1, "Molière": 137.0}, {"distance_Å": 1.2, "r²SCAN": 54.6, "LDA": 52.2, "PBE0": 55.2, "ωB97M-V": 56.04, "Hartree–Fock": 60.36, "MP2": 55.43, "CCSD(T)": 56.93, "ZBL": 86.69, "Kr–C": 66.56, "Molière": 87.64}, {"distance_Å": 1.3, "r²SCAN": 32.8, "LDA": 30.64, "PBE0": 33.46, "ωB97M-V": 34.29, "Hartree–Fock": 38.52, "MP2": 33.5, "CCSD(T)": 34.98, "ZBL": 59.7, "Kr–C": 43.81, "Molière": 56.47}, {"distance_Å": 1.4, "r²SCAN": 18.86, "LDA": 16.91, "PBE0": 19.59, "ωB97M-V": 20.41, "Hartree–Fock": 24.53, "MP2": 19.42, "CCSD(T)": 20.89, "ZBL": 41.78, "Kr–C": 29.06, "Molière": 36.6}, {"distance_Å": 1.5, "r²SCAN": 9.993, "LDA": 8.214, "PBE0": 10.78, "ωB97M-V": 11.59, "Hartree–Fock": 15.5, "MP2": 10.42, "CCSD(T)": 11.87, "ZBL": 29.68, "Kr–C": 19.4, "Molière": 23.84}, {"distance_Å": 1.6, "r²SCAN": 4.379, "LDA": 2.752, "PBE0": 5.215, "ωB97M-V": 6.011, "Hartree–Fock": 9.72, "MP2": 4.719, "CCSD(T)": 6.12, "ZBL": 21.37, "Kr–C": 13.02, "Molière": 15.6}, {"distance_Å": 1.8, "r²SCAN": -1.384, "LDA": -2.766, "PBE0": -0.51, "ωB97M-V": 0.254, "Hartree–Fock": 3.69, "MP2": -1.063, "CCSD(T)": 0.106, "ZBL": 11.48, "Kr–C": 5.933, "Molière": 6.757}, {"distance_Å": 2.0, "r²SCAN": -3.578, "LDA": -4.778, "PBE0": -2.731, "ωB97M-V": -2.03, "Hartree–Fock": 1.123, "MP2": -3.177, "CCSD(T)": -2.304, "ZBL": 6.41, "Kr–C": 2.741, "Molière": 2.963}], "closest_approach": {"about": "The turning point of a head-on collision with that energy in the centre-of-mass frame, by interpolating each method's energies.", "values": [{"energy_eV": 1, "distance_Å": {"r²SCAN": 1.693, "LDA": 1.646, "PBE0": 1.726, "ωB97M-V": 1.761, "MP2": 1.704, "CCSD(T)": 1.756, "ZBL": 2.708, "Kr–C": 2.265, "Molière": 2.267}, "formulas'_errors_in_%_of_r²SCAN's_distance": {"ZBL": 59.9, "Kr–C": 33.8, "Molière": 33.9}, "of_the_methods_but_Hartree–Fock": {"spread_in_%_of_r²SCAN's_distance": 6.8, "against_ZBL": "all stop the atoms closer together"}}, {"energy_eV": 3, "distance_Å": {"r²SCAN": 1.634, "LDA": 1.594, "PBE0": 1.657, "ωB97M-V": 1.682, "Hartree–Fock": 1.838, "MP2": 1.642, "CCSD(T)": 1.681, "ZBL": 2.278, "Kr–C": 1.976, "Molière": 1.997}, "formulas'_errors_in_%_of_r²SCAN's_distance": {"ZBL": 39.4, "Kr–C": 21.0, "Molière": 22.2}, "of_the_methods_but_Hartree–Fock": {"spread_in_%_of_r²SCAN's_distance": 5.4, "against_ZBL": "all stop the atoms closer together"}}, {"energy_eV": 10, "distance_Å": {"r²SCAN": 1.5, "LDA": 1.475, "PBE0": 1.512, "ωB97M-V": 1.524, "Hartree–Fock": 1.594, "MP2": 1.506, "CCSD(T)": 1.528, "ZBL": 1.846, "Kr–C": 1.667, "Molière": 1.706}, "formulas'_errors_in_%_of_r²SCAN's_distance": {"ZBL": 23.1, "Kr–C": 11.1, "Molière": 13.7}, "of_the_methods_but_Hartree–Fock": {"spread_in_%_of_r²SCAN's_distance": 3.5, "against_ZBL": "all stop the atoms closer together"}}, {"energy_eV": 30, "distance_Å": {"r²SCAN": 1.317, "LDA": 1.304, "PBE0": 1.321, "ωB97M-V": 1.326, "Hartree–Fock": 1.356, "MP2": 1.321, "CCSD(T)": 1.331, "ZBL": 1.497, "Kr–C": 1.392, "Molière": 1.446}, "formulas'_errors_in_%_of_r²SCAN's_distance": {"ZBL": 13.7, "Kr–C": 5.7, "Molière": 9.8}, "of_the_methods_but_Hartree–Fock": {"spread_in_%_of_r²SCAN's_distance": 2.0, "against_ZBL": "all stop the atoms closer together"}}, {"energy_eV": 100, "distance_Å": {"r²SCAN": 1.075, "LDA": 1.069, "PBE0": 1.076, "ωB97M-V": 1.078, "Hartree–Fock": 1.088, "MP2": 1.077, "CCSD(T)": 1.081, "ZBL": 1.163, "Kr–C": 1.105, "Molière": 1.17}, "formulas'_errors_in_%_of_r²SCAN's_distance": {"ZBL": 8.1, "Kr–C": 2.7, "Molière": 8.8}, "of_the_methods_but_Hartree–Fock": {"spread_in_%_of_r²SCAN's_distance": 1.0, "against_ZBL": "all stop the atoms closer together"}}, {"energy_eV": 300, "distance_Å": {"r²SCAN": 0.852, "LDA": 0.849, "PBE0": 0.852, "ωB97M-V": 0.853, "Hartree–Fock": 0.856, "ZBL": 0.898, "Kr–C": 0.861, "Molière": 0.929}, "formulas'_errors_in_%_of_r²SCAN's_distance": {"ZBL": 5.4, "Kr–C": 1.1, "Molière": 9.1}, "of_the_methods_but_Hartree–Fock": {"spread_in_%_of_r²SCAN's_distance": 0.4, "against_ZBL": "all stop the atoms closer together"}}, {"energy_eV": 1000, "distance_Å": {"r²SCAN": 0.627, "LDA": 0.626, "PBE0": 0.627, "ωB97M-V": 0.628, "Hartree–Fock": 0.629, "ZBL": 0.648, "Kr–C": 0.625, "Molière": 0.681}, "formulas'_errors_in_%_of_r²SCAN's_distance": {"ZBL": 3.3, "Kr–C": -0.4, "Molière": 8.5}, "of_the_methods_but_Hartree–Fock": {"spread_in_%_of_r²SCAN's_distance": 0.3, "against_ZBL": "all stop the atoms closer together"}}, {"energy_eV": 3000, "distance_Å": {"r²SCAN": 0.4446, "LDA": 0.444, "PBE0": 0.4445, "ωB97M-V": 0.4447, "Hartree–Fock": 0.445, "ZBL": 0.4588, "Kr–C": 0.4445, "Molière": 0.4766}, "formulas'_errors_in_%_of_r²SCAN's_distance": {"ZBL": 3.2, "Kr–C": 0.0, "Molière": 7.2}, "of_the_methods_but_Hartree–Fock": {"spread_in_%_of_r²SCAN's_distance": 0.1, "against_ZBL": "all stop the atoms closer together"}}]}, "momentum_transfer_cross_section": {"about": "The classical scattering integral of 1 − cos θ over the impact area, at that energy in the centre-of-mass frame, by our own quadrature. A calculated curve counts only where it's positive, so the pair's attraction is left out. The nuclear stopping is the energy that the moving atom loses to one at rest, integrated over the impact area, and so is that area times half its loss in a head-on collision. It's for the elements' mean masses, and leaves out electronic stopping.", "values": [{"energy_eV": 100, "area_Å²": {"r²SCAN": 4.18, "LDA": 4.13, "PBE0": 4.19, "ωB97M-V": 4.2, "MP2": 4.2, "CCSD(T)": 4.22, "ZBL": 4.94, "Kr–C": 4.42, "Molière": 4.89}, "formulas'_errors_in_%_of_r²SCAN's_area": {"ZBL": 18.3, "Kr–C": 5.8, "Molière": 17.1}, "nuclear_stopping": {"Ca on Pt": {"energy_in_the_laboratory_eV": 121, "eV_Å²": {"r²SCAN": 142.0, "ZBL": 168.0}}, "Pt on Ca": {"energy_in_the_laboratory_eV": 587, "eV_Å²": {"r²SCAN": 693.0, "ZBL": 820.0}}}}, {"energy_eV": 300, "area_Å²": {"r²SCAN": 2.69, "LDA": 2.67, "PBE0": 2.69, "ωB97M-V": 2.7, "ZBL": 3.02, "Kr–C": 2.77, "Molière": 3.18}, "formulas'_errors_in_%_of_r²SCAN's_area": {"ZBL": 12.1, "Kr–C": 2.8, "Molière": 18.0}, "nuclear_stopping": {"Ca on Pt": {"energy_in_the_laboratory_eV": 362, "eV_Å²": {"r²SCAN": 275.0, "ZBL": 309.0}}, "Pt on Ca": {"energy_in_the_laboratory_eV": 1760, "eV_Å²": {"r²SCAN": 1340.0, "ZBL": 1500.0}}}}, {"energy_eV": 1000, "area_Å²": {"r²SCAN": 1.52, "LDA": 1.51, "PBE0": 1.52, "ωB97M-V": 1.52, "ZBL": 1.63, "Kr–C": 1.51, "Molière": 1.79}, "formulas'_errors_in_%_of_r²SCAN's_area": {"ZBL": 7.4, "Kr–C": -0.4, "Molière": 17.9}, "nuclear_stopping": {"Ca on Pt": {"energy_in_the_laboratory_eV": 1205, "eV_Å²": {"r²SCAN": 518.0, "ZBL": 556.0}}, "Pt on Ca": {"energy_in_the_laboratory_eV": 5868, "eV_Å²": {"r²SCAN": 2520.0, "ZBL": 2710.0}}}}, {"energy_eV": 3000, "area_Å²": {"r²SCAN": 0.802, "LDA": 0.799, "PBE0": 0.801, "ωB97M-V": 0.802, "ZBL": 0.852, "Kr–C": 0.797, "Molière": 0.937}, "formulas'_errors_in_%_of_r²SCAN's_area": {"ZBL": 6.3, "Kr–C": -0.5, "Molière": 16.9}, "nuclear_stopping": {"Ca on Pt": {"energy_in_the_laboratory_eV": 3616, "eV_Å²": {"r²SCAN": 820.0, "ZBL": 872.0}}, "Pt on Ca": {"energy_in_the_laboratory_eV": 17603, "eV_Å²": {"r²SCAN": 3990.0, "ZBL": 4240.0}}}}]}, "electronic_states": {"about": "In r²SCAN. The screening is the energy as a share of the bare nuclei's repulsion. The spin is the excess of electrons with one spin over those with the other, or 2S. Where S² is well over S(S + 1), the determinant mixes several spin states, and its spin needn't be the true ground state's. Other methods' spins are given where their lowest configuration's differs. A dipole is positive if the second atom's end is. The next configuration's energy is over the lowest's, and is given only where one that was run lies within 1 eV. It has to differ in its numbers of σ, π, δ or φ electrons, or of doubly filled orbitals.", "values": [{"distance_Å": 0.3, "screening": 0.119, "electrons": "36 σ, 40 π, 18 δ, 4 φ", "spin": 2, "S²": 2.01, "highest_filled_level_eV": -4.8, "dipole_D": 3.34, "next_configuration_eV": 0.35, "starts_tried": 25}, {"distance_Å": 0.35, "screening": 0.0929, "electrons": "36 σ, 40 π, 18 δ, 4 φ", "spin": 2, "S²": 2.01, "highest_filled_level_eV": -4.55, "dipole_D": 2.92, "next_configuration_eV": 0.54, "starts_tried": 21}, {"distance_Å": 0.4, "screening": 0.0731, "electrons": "36 σ, 40 π, 18 δ, 4 φ", "spin": 2, "S²": 2.01, "highest_filled_level_eV": -4.26, "dipole_D": 2.13, "next_configuration_eV": 0.84, "starts_tried": 22}, {"distance_Å": 0.45, "screening": 0.0579, "electrons": "36 σ, 40 π, 18 δ, 4 φ", "spin": 2, "S²": 2.02, "highest_filled_level_eV": -2.51, "dipole_D": -0.3, "next_configuration_eV": 0.87, "starts_tried": 20}, {"distance_Å": 0.5, "screening": 0.0465, "electrons": "36 σ, 41 π, 17 δ, 4 φ", "spin": 2, "S²": 2.01, "highest_filled_level_eV": -2.19, "dipole_D": -1.37, "next_configuration_eV": 0.1, "starts_tried": 18}, {"distance_Å": 0.6, "screening": 0.0311, "electrons": "36 σ, 42 π, 16 δ, 4 φ", "spin": 2, "S²": 2.0, "highest_filled_level_eV": -2.81, "dipole_D": -1.6, "next_configuration_eV": 0.56, "starts_tried": 17}, {"distance_Å": 0.7, "screening": 0.021, "electrons": "38 σ, 40 π, 16 δ, 4 φ", "spin": 0, "S²": 0.0, "highest_filled_level_eV": -3.27, "dipole_D": -2.67, "starts_tried": 10}, {"distance_Å": 0.8, "screening": 0.014, "electrons": "38 σ, 40 π, 16 δ, 4 φ", "spin": 0, "S²": 0.0, "highest_filled_level_eV": -3.79, "dipole_D": -1.6, "starts_tried": 9}, {"distance_Å": 0.9, "screening": 0.00941, "electrons": "38 σ, 40 π, 16 δ, 4 φ", "spin": 0, "S²": 0.0, "highest_filled_level_eV": -3.84, "dipole_D": -2.08, "starts_tried": 8}, {"distance_Å": 1.0, "screening": 0.00639, "electrons": "38 σ, 40 π, 16 δ, 4 φ", "spin": 0, "S²": 0.0, "highest_filled_level_eV": -3.73, "dipole_D": -3.03, "starts_tried": 8}, {"distance_Å": 1.1, "screening": 0.00435, "electrons": "38 σ, 40 π, 16 δ, 4 φ", "spin": 0, "S²": 0.0, "highest_filled_level_eV": -3.56, "dipole_D": -4.03, "starts_tried": 8}, {"distance_Å": 1.2, "screening": 0.00292, "electrons": "38 σ, 40 π, 16 δ, 4 φ", "spin": 0, "S²": 0.0, "highest_filled_level_eV": -3.42, "dipole_D": -4.86, "starts_tried": 8}, {"distance_Å": 1.3, "screening": 0.0019, "electrons": "38 σ, 40 π, 16 δ, 4 φ", "spin": 0, "S²": 0.0, "highest_filled_level_eV": -3.36, "dipole_D": -5.39, "starts_tried": 8}, {"distance_Å": 1.4, "screening": 0.00118, "electrons": "38 σ, 40 π, 16 δ, 4 φ", "spin": 0, "S²": 0.0, "highest_filled_level_eV": -3.39, "dipole_D": -5.63, "starts_tried": 8}, {"distance_Å": 1.5, "screening": 0.000667, "electrons": "38 σ, 40 π, 16 δ, 4 φ", "spin": 0, "S²": 0.0, "highest_filled_level_eV": -3.49, "dipole_D": -5.7, "starts_tried": 8}, {"distance_Å": 1.6, "screening": 0.000312, "electrons": "38 σ, 40 π, 16 δ, 4 φ", "spin": 0, "S²": 0.0, "highest_filled_level_eV": -3.65, "dipole_D": -5.75, "starts_tried": 8}, {"distance_Å": 1.8, "screening": -0.000111, "electrons": "38 σ, 40 π, 16 δ, 4 φ", "spin": 0, "S²": 0.0, "highest_filled_level_eV": -4.02, "dipole_D": -6.06, "starts_tried": 12}, {"distance_Å": 2.0, "screening": -0.000319, "electrons": "38 σ, 40 π, 16 δ, 4 φ", "spin": 0, "S²": 0.0, "highest_filled_level_eV": -4.34, "dipole_D": -6.66, "starts_tried": 14}]}, "convergence_with_the_basis": [{"distance_Å": 0.45, "r²SCAN_eV": {"double_zeta": 2923.3, "triple_zeta": 2892.2, "quadruple_zeta": 2888.8}, "triple_over_quadruple_in_%": 0.1}, {"distance_Å": 0.9, "r²SCAN_eV": {"double_zeta": 242.3, "triple_zeta": 234.8, "quadruple_zeta": 233.7}, "triple_over_quadruple_in_%": 0.5}, {"distance_Å": 1.3, "r²SCAN_eV": {"double_zeta": 34.56, "triple_zeta": 32.8, "quadruple_zeta": 32.55}, "triple_over_quadruple_in_%": 0.8}, {"distance_Å": 1.6, "r²SCAN_eV": {"double_zeta": 4.93, "triple_zeta": 4.379, "quadruple_zeta": 4.307}, "triple_over_quadruple_in_%": 1.7}], "against_VASP": {"about": "How close VASP's PAW files can come. These are other runs than those above: r²SCAN without spin and with Fermi smearing of 0.3 eV, for the pair and its atoms, so that both codes treat spin and occupations alike. The values are free energies. VASP had its PBE-made files, a cubic box of 11 Å and the stated cutoff. Its error is against PySCF with all electrons, and includes those of its frozen cores, its overlapping spheres, its cutoff and its box, and that of PySCF's basis. The box's reached 3.5% in tests with Cs, at 3 eV. VASP's error is given as a percentage only where the all-electron repulsion is over 3 eV. A null is a run that didn't converge or finish, as VASP's may not where its spheres overlap far.", "values": [{"distance_Å": 1.0, "all_electrons_eV": 143.9, "VASP_eV": {"Ca_pv and Pt at 400 eV": 61.81, "Ca_sv and Pt_pv at 400 eV": 170.1, "Ca_sv_GW and Pt_sv_GW at 900 eV": 172.0}, "error_in_%": {"Ca_pv and Pt at 400 eV": -57.0, "Ca_sv and Pt_pv at 400 eV": 18.3, "Ca_sv_GW and Pt_sv_GW at 900 eV": 19.5}}, {"distance_Å": 1.1, "all_electrons_eV": 89.07, "VASP_eV": {"Ca_pv and Pt at 400 eV": 37.32, "Ca_sv and Pt_pv at 400 eV": 113.5, "Ca_sv_GW and Pt_sv_GW at 900 eV": 106.3}, "error_in_%": {"Ca_pv and Pt at 400 eV": -58.1, "Ca_sv and Pt_pv at 400 eV": 27.4, "Ca_sv_GW and Pt_sv_GW at 900 eV": 19.4}}, {"distance_Å": 1.2, "all_electrons_eV": 54.85, "VASP_eV": {"Ca_pv and Pt at 400 eV": 23.32, "Ca_sv and Pt_pv at 400 eV": 71.97, "Ca_sv_GW and Pt_sv_GW at 900 eV": 64.22}, "error_in_%": {"Ca_pv and Pt at 400 eV": -57.5, "Ca_sv and Pt_pv at 400 eV": 31.2, "Ca_sv_GW and Pt_sv_GW at 900 eV": 17.1}}, {"distance_Å": 1.3, "all_electrons_eV": 33.05, "VASP_eV": {"Ca_pv and Pt at 400 eV": 14.85, "Ca_sv and Pt_pv at 400 eV": 43.5, "Ca_sv_GW and Pt_sv_GW at 900 eV": 37.61}, "error_in_%": {"Ca_pv and Pt at 400 eV": -55.0, "Ca_sv and Pt_pv at 400 eV": 31.6, "Ca_sv_GW and Pt_sv_GW at 900 eV": 13.8}}, {"distance_Å": 1.4, "all_electrons_eV": 19.11, "VASP_eV": {"Ca_pv and Pt at 400 eV": 9.247, "Ca_sv and Pt_pv at 400 eV": 24.9, "Ca_sv_GW and Pt_sv_GW at 900 eV": 21.07}, "error_in_%": {"Ca_pv and Pt at 400 eV": -51.6, "Ca_sv and Pt_pv at 400 eV": 30.3, "Ca_sv_GW and Pt_sv_GW at 900 eV": 10.3}}, {"distance_Å": 1.5, "all_electrons_eV": 10.25, "VASP_eV": {"Ca_pv and Pt at 400 eV": 5.325, "Ca_sv and Pt_pv at 400 eV": 13.26, "Ca_sv_GW and Pt_sv_GW at 900 eV": 10.97}, "error_in_%": {"Ca_pv and Pt at 400 eV": -48.0, "Ca_sv and Pt_pv at 400 eV": 29.3, "Ca_sv_GW and Pt_sv_GW at 900 eV": 7.1}}, {"distance_Å": 1.6, "all_electrons_eV": 4.642, "VASP_eV": {"Ca_pv and Pt at 400 eV": 2.485, "Ca_sv and Pt_pv at 400 eV": 6.2, "Ca_sv_GW and Pt_sv_GW at 900 eV": 4.873}, "error_in_%": {"Ca_pv and Pt at 400 eV": -46.5, "Ca_sv and Pt_pv at 400 eV": 33.6, "Ca_sv_GW and Pt_sv_GW at 900 eV": 5.0}}, {"distance_Å": 1.8, "all_electrons_eV": -1.107, "VASP_eV": {"Ca_pv and Pt at 400 eV": -1.191, "Ca_sv and Pt_pv at 400 eV": -0.608, "Ca_sv_GW and Pt_sv_GW at 900 eV": -1.102}}, {"distance_Å": 2.0, "all_electrons_eV": -3.301, "VASP_eV": {"Ca_pv and Pt at 400 eV": -3.058, "Ca_sv and Pt_pv at 400 eV": -3.128, "Ca_sv_GW and Pt_sv_GW at 900 eV": -3.324}}, {"distance_Å": 2.2, "all_electrons_eV": -3.982, "VASP_eV": {"Ca_pv and Pt at 400 eV": -3.779, "Ca_sv and Pt_pv at 400 eV": -3.919, "Ca_sv_GW and Pt_sv_GW at 900 eV": -4.005}}]}, "notes_on_the_results": {"doubts": ["CCSD(T) gave no result at 0.5 Å, as it or its Hartree–Fock run didn't converge, or its frozen orbitals had no gap above them in the smaller basis."]}, "run_times": ["a free atom's levels in PySCF, in r²SCAN and then Hartree–Fock, to choose its frozen core, 2 runs (1 atoms): 3 to 10 s each on 16 vCPUs (AMD EPYC).", "all-electron runs of a free atom in PySCF: a search of its configurations in r²SCAN, and then LDA, PBE0, ωB97M-V, Hartree–Fock, MP2 and CCSD(T), 2 runs (1 atoms): 25 to 421 s each on 16 vCPUs (AMD EPYC, Intel Xeon).", "all-electron runs of the pair at each distance in PySCF: a search of its configurations in r²SCAN, and then LDA, PBE0, ωB97M-V, Hartree–Fock, MP2 and CCSD(T) (2 atoms): 5,351 s on 32 vCPUs (Intel Xeon).", "a search of the pair's configurations, in all-electron Hartree–Fock in PySCF (2 atoms): 1,779 s on 16 vCPUs (AMD EPYC).", "all-electron runs of a free atom in PySCF, from each high-spin filling of its s and d orbitals: r²SCAN, LDA, PBE0, ωB97M-V, Hartree–Fock, MP2 and CCSD(T) (1 atoms): 360 s on 16 vCPUs (AMD EPYC).", "all-electron r²SCAN single points without spin in PySCF, of the pair and its atoms (2 atoms): 188 s on 16 vCPUs (AMD EPYC)."]}